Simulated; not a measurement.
{"property": "binding energies and charge levels of a defect pair", "host": "bulk hexagonal BN", "formula": "BN", "space_group": "P6_3/mmc", "defect": "Be on a site of B next to Be on a site of B", "symbol": "Be_B–Be_B", "method": "The defects' values and the gaps are calculated by DFT, and not measured. The main ones are the hybrid HSE06's, with PBE0's and r²SCAN's beside them where those were obtained. The program is the DFT code, a plane-wave PAW code, at 420 eV, with one mean-value k-point in each supercell. In every functional the cell is held at the measured lattice, and the host's sites and the distances between them are r²SCAN's. At each charge r²SCAN relaxed many starts in the small cell (sites, bonds made or broken, spins and random moves), and the best of those in the main cell. HSE06 then relaxed the best few at the charges that might be stable, with further starts where a carrier might settle on one atom. PBE0, whose gap is wider, relaxed HSE06's lowest states again. Charged cells have Kumagai and Oba's correction (Phys. Rev. B 89, 195205), by our own code, with the static permittivity. Band edges are the perfect crystal's in the same functional, a hybrid's from a coarse mesh plus r²SCAN's change to a fine one, and they aren't shifted to the measured gap. As a check of the size, r²SCAN's lowest structures were relaxed again in the large cell. There is no spin–orbit coupling, dispersion term or vibrational energy. Each run's spin is collinear and fixed. Open shells with no net spin were tried only on dangling bonds in a covalent crystal, or where some moments had turned over by themselves. Holes on separate anions were mostly tried only with parallel spins, so their net spin is undecided.", "known_error": "Against 60 measured levels of pairs, most of them in Si and none a deep one in an oxide, this method's HSE06 missed by 0.09 eV on average and by at most 0.42, so close levels or spins may be in the wrong order, and 14 of the 60 came out metastable or at or beyond a band's edge. Against 18 measured binding energies HSE06 missed by 0.21 eV on average and by at most 0.74, nearly always binding too strongly. Other functionals' values weren't checked against measurements. Levels in wide-gap oxides and nitrides are probably less sure, since they move with the share of exact exchange. The large cell moved about 95% of r²SCAN's levels and bindings by 0.09 eV or less, though it tends to move a layered host's further. Searching 61 defects again, with three times the random moves, found a lower state in HSE06 for 5 of them, by 0.2 to 0.5 eV, and at 7 of 183 stable charges.", "definitions": "The two parts are nearest neighbours of their kinds of site, and an interstitial lies beside its partner or on an atom beside it. A binding energy is the separate parts' energy less the pair's, so it's positive where they attract. At a fixed charge the parts share it in the cheapest way that their counted states allow, which may leave a hole (h⁺) or an electron (e⁻) to the crystal. At a given Fermi level each has its own stable charge, and electrons come and go at that level. A neutral defect is the lowest of its neutral state and its charged ones with their carriers given to the crystal, at the band's edge or self-trapped. Each charge has the lowest sites, shape and spin that were found for it, so a level may join states on unlike sites. Levels are thermodynamic. Stable charges, structures and unlabelled values are HSE06's. A level at or just beyond an edge is of a localised state, and may lie inside the real gap, above all where HSE06's is too narrow. Another functional's values are for the same charges, from its own valence band, and may lie outside its own gap. They're left out where no such state was obtained in it, or its lowest isn't counted. A state isn't counted if a carrier has over 30% of its weight spread on the far half of the atoms, so shallow, hydrogen-like levels are missing, and such a donor or acceptor shows as charged across the gap. Nor is one in which the host breaks down at an extreme charge, by joining its anions with more holes than the parts bring or by further atoms leaving their sites, though most that have a milder charge's shape do count, as do most pairs with v_O at +2. Such states weren't searched in full. A state's energy is its cell's less the perfect cell's, with its electrons exchanged at the valence band's top and no reservoir for its atoms. Its nearest atoms are in Å from its middle. An atom's moment is the spin in its share of the cell, which can be a neighbour's dangling bond's. A small v is a vacancy.", "notes_with_values_in_HSE06_unless_they_name_another_method": [], "band_gap_eV": {"HSE06": 5.55, "PBE0": 6.3, "r2SCAN": 4.79}, "binding_energies": {"at_fixed_charge": [{"reaction": "Be_B(0) + Be_B(0) + h⁺ → Be_B–Be_B(+1)", "binding_eV": {"HSE06": 0.63}}, {"reaction": "Be_B(0) + Be_B(0) → Be_B–Be_B(0)", "binding_eV": {"HSE06": 0.61, "PBE0": 0.64, "r2SCAN": 0.35, "r2SCAN_in_the_large_cell": 0.31}}, {"reaction": "Be_B(-1) + Be_B(0) → Be_B–Be_B(-1)", "binding_eV": {"HSE06": 0.37, "PBE0": 0.39, "r2SCAN": 0.19, "r2SCAN_in_the_large_cell": 0.14}}, {"reaction": "Be_B(-1) + Be_B(-1) → Be_B–Be_B(-2)", "binding_eV": {"HSE06": -1.21, "PBE0": -1.21, "r2SCAN": -1.24, "r2SCAN_in_the_large_cell": -1.2}}], "by_fermi_level_in_HSE06": [{"fermi_level": "the valence band's top", "reaction": "Be_B(0) + Be_B(0) → Be_B–Be_B(+1) + e⁻", "binding_eV": {"HSE06": 0.63}}, {"fermi_level": "mid-gap", "reaction": "Be_B(-1) + Be_B(-1) → Be_B–Be_B(-2)", "binding_eV": {"HSE06": -1.21}}, {"fermi_level": "the conduction band's bottom", "reaction": "Be_B(-1) + Be_B(-1) → Be_B–Be_B(-2)", "binding_eV": {"HSE06": -1.21}}], "between_neutral_defects_in_HSE06": {"binding_eV": {"HSE06": 0.61}, "with_their_carriers_in_the_crystal": []}}, "stable_charges_in_HSE06": [1, 0, -1, -2], "charge_transition_levels": [{"transition": "(+1/0)", "above_valence_band_eV": {"HSE06": 0.02, "PBE0": 0.36, "r2SCAN": -0.21, "r2SCAN_in_the_large_cell": -0.17}, "below_conduction_band_in_HSE06_eV": 5.53}, {"transition": "(0/-1)", "above_valence_band_eV": {"HSE06": 0.93, "PBE0": 1.29, "r2SCAN": 0.61, "r2SCAN_in_the_large_cell": 0.72}, "below_conduction_band_in_HSE06_eV": 4.63}, {"transition": "(-1/-2)", "above_valence_band_eV": {"HSE06": 2.27, "PBE0": 2.64, "r2SCAN": 1.87, "r2SCAN_in_the_large_cell": 1.9}, "below_conduction_band_in_HSE06_eV": 3.28}], "parts_alone": {"Be_B": {"stable_charges_in_HSE06": [0, -1], "charge_transition_levels": [{"transition": "(0/-1)", "above_valence_band_eV": {"HSE06": 0.69, "PBE0": 1.04, "r2SCAN": 0.45, "r2SCAN_in_the_large_cell": 0.55}, "below_conduction_band_in_HSE06_eV": 4.87}]}}, "states": [{"method": "HSE06", "charge": 2, "stable_for_fermi_levels_eV": null, "net_spin_μB": 4, "structure": "One Be lies between the sites, with 4 N at 1.63 to 1.92 Å. One Be lies on a 3-fold site of B, with 3 N at 1.55 to 1.59 Å. A 3-fold site of B is empty, 1.02 Å from the Be and 2.47 Å from the Be. Those two atoms are 2.72 Å apart. Its largest moments, in μB, are 0.75 on N, 0.65 on N, 0.62 on N, 0.50 on N and 0.22 on N.", "energy_eV": {"HSE06": 134.034}, "of_which_Kumagai_Oba_correction_eV": 1.139}, {"method": "HSE06", "charge": 1, "stable_for_fermi_levels_eV": [0.0, 0.02], "net_spin_μB": 3, "structure": "One Be lies on a 3-fold site of B, with 3 N at 1.54 to 1.59 Å. One Be lies between the sites, with 4 N at 1.62 to 1.94 Å. A 3-fold site of B is empty, 2.52 Å from the Be and 1.03 Å from the Be. Those two atoms are 2.71 Å apart. Its largest moments, in μB, are 0.76 on N, 0.64 on N, 0.57 on N and 0.26 on N.", "energy_eV": {"HSE06": 133.4}, "of_which_Kumagai_Oba_correction_eV": 0.288, "nearest_atoms": ["Be 0.83 1.46 -0.34", "Be -0.42 -0.72 0.68", "N 0.82 3.00 -0.39", "N 2.18 0.66 -0.30", "N -0.54 0.77 0.06", "N 0.92 -1.47 0.02", "N -1.76 -1.47 0.02", "N -0.41 -0.74 2.63"], "next_state_found": {"method": "HSE06", "higher_by_eV": {"HSE06": 0.06}, "net_spin_μB": 3, "structure": "One Be lies on a 3-fold site of B, with 3 N at 1.54 to 1.60 Å. One Be lies 0.96 Å from a 3-fold site of B, with 4 N at 1.62 to 2.06 Å. Those two atoms are 2.70 Å apart. Its largest moments, in μB, are 0.70 on N, 0.64 on N, 0.50 on N and 0.22 on N."}}, {"method": "HSE06", "charge": 0, "stable_for_fermi_levels_eV": [0.02, 0.93], "net_spin_μB": 2, "structure": "One Be lies on a 3-fold site of B, with 3 N at 1.55 to 1.59 Å. One Be lies 0.89 Å from a 3-fold site of B, with 3 N at 1.60 to 1.65 Å. Those two atoms are 2.70 Å apart. Its largest moments, in μB, are 0.72 on N, 0.62 on N, 0.13 on N and 0.11 on N.", "energy_eV": {"HSE06": 133.416}, "of_which_Kumagai_Oba_correction_eV": 0, "nearest_atoms": ["Be 0.64 1.09 -0.47", "Be -0.64 -1.09 0.47", "N 0.62 2.64 -0.48", "N 1.98 0.30 -0.45", "N -0.74 0.43 -0.02", "N -1.93 -1.81 -0.12", "N 0.74 -1.84 -0.06"], "next_state_found": {"method": "HSE06", "higher_by_eV": {"HSE06": 0.02}, "net_spin_μB": 2, "structure": "One Be lies on a 3-fold site of B, with 3 N at 1.54 to 1.58 Å. One Be lies 0.69 Å from a 3-fold site of B, with 3 N at 1.57 to 1.62 Å. Those two atoms are 2.66 Å apart. Its largest moments, in μB, are 0.71 on N, 0.56 on N, 0.19 on N and 0.10 on N."}}, {"method": "HSE06", "charge": -1, "stable_for_fermi_levels_eV": [0.93, 2.27], "net_spin_μB": 1, "structure": "One Be lies on a 3-fold site of B, with 3 N at 1.55 to 1.59 Å. One Be lies on a 3-fold site of B, with 3 N at 1.55 to 1.58 Å. Those two atoms are 2.60 Å apart. Its largest moments, in μB, are 0.71 on N.", "energy_eV": {"HSE06": 134.343}, "of_which_Kumagai_Oba_correction_eV": 0.329, "nearest_atoms": ["Be 0.64 1.10 -0.27", "Be -0.64 -1.10 0.27", "N 0.71 -1.84 0.14", "N 1.95 0.30 -0.14", "N 0.58 2.65 -0.10", "N -2.00 -1.82 0.09", "N -0.78 0.45 0.01"], "next_state_found": {"method": "HSE06", "higher_by_eV": {"HSE06": 0.57}, "net_spin_μB": 1, "structure": "One N lies between the sites, with 2 B at 1.44 to 1.64 Å and 2 Be at 1.59 to 1.60 Å. One Be lies 0.56 Å from a 3-fold site of B, with 3 N at 1.56 to 1.62 Å. One Be lies 0.51 Å from a 3-fold site of B, with 3 N at 1.56 to 1.61 Å. A 3-fold site of N is empty, 1.00 Å from the N, 1.54 Å from the Be and 1.54 Å from the Be. Its largest moments, in μB, are 0.42 on N and 0.33 on N."}}, {"method": "HSE06", "charge": -2, "stable_for_fermi_levels_eV": [2.27, 5.55], "net_spin_μB": 0, "structure": "One Be lies 0.45 Å from a 3-fold site of B, with 3 N at 1.57 to 1.61 Å. One Be lies 0.46 Å from a 3-fold site of B, with 3 N at 1.57 to 1.62 Å. Those two atoms are 2.51 Å apart. Of the host's other atoms, these have drawn together: B–N from 3.33 to 1.65 Å.", "energy_eV": {"HSE06": 136.611}, "of_which_Kumagai_Oba_correction_eV": 1.297, "nearest_atoms": ["Be -0.63 -1.09 0.00", "Be 0.63 1.09 0.00", "N 0.62 2.61 0.37", "N -1.95 -1.84 0.38", "N 0.73 -1.85 0.29", "N 1.97 0.30 0.28", "N -0.76 0.44 -0.52", "B -0.68 0.38 -2.16"], "next_state_found": {"method": "HSE06", "higher_by_eV": {"HSE06": 0.19}, "net_spin_μB": 0, "structure": "One Be lies on a 3-fold site of B, with 3 N at 1.53 to 1.58 Å. One Be lies on a 3-fold site of B, with 3 N at 1.53 to 1.58 Å. Those two atoms are 2.50 Å apart."}}], "search": {"charges_tried": [-4, -3, -2, -1, 0, 1, 2, 3, 4], "r2SCAN_relaxations_in_the_small_cell": 394, "r2SCAN_relaxations_in_the_main_cell": 44, "HSE06_relaxations": 32}, "host_crystal": {"lattice": "measured (Wyckoff, Crystal Structures, volume 1, 1963), with the atoms relaxed in r²SCAN", "primitive_cell_Å": ["2.5040 0.0000 0.0000", "-1.2520 2.1685 0.0000", "0.0000 0.0000 6.6610"], "atoms_Å": ["B 0.0000 1.4457 1.6652", "B 1.2520 0.7228 4.9958", "N 0.0000 1.4457 4.9958", "N 1.2520 0.7228 1.6652"], "static_permittivity_in_r2SCAN_xx_yy_zz": [6.2, 6.2, 3.1], "supercells": {"small": {"atoms": 96, "nearest_image_Å": 10}, "main": {"atoms": 168, "nearest_image_Å": 12.8, "matrix": [[-2, 3, -1], [-2, 3, 1], [5, 3, -1]], "k_point": [0.23, 0.27, 0.25]}, "large": {"atoms": 344, "nearest_image_Å": 15.9}}}, "run_times": ["search of many r²SCAN relaxations, four at a time, in the small cell, 11 runs (96 atoms): 187 to 1,964 s each on 16 vCPUs (AMD EPYC).", "r²SCAN relaxation, in the main cell, 45 runs: 31 to 225 s each on 8 vCPUs (AMD EPYC, Intel Xeon).", "HSE06 band edges, in the primitive cell (4 atoms): 6 s on 32 vCPUs (AMD EPYC).", "r²SCAN band edges, in the primitive cell, 2 runs (4 atoms): 7 s each on 32 vCPUs (AMD EPYC).", "HSE06 relaxation, in the main cell, 32 runs: 5 to 18 s each on one H100.", "HSE06 relaxation, in the main cell: 370 s on 16 vCPUs (AMD EPYC).", "r²SCAN relaxation, in the large cell, 5 runs: 4 to 10 s each on one H100.", "PBE0 relaxation, in the main cell, 5 runs: 4 to 8 s each on one H100.", "PBE0 band edges, in the primitive cell (4 atoms): 7 s on 32 vCPUs (AMD EPYC)."]}